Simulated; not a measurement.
{"formula": "Sm2Co5Ga2", "space_group": "R-3m", "property": "surface energy and work function", "of": {"face": "(1 0 -1 1)", "terminations": ["Co, with Sm at 0.22 Å beneath it as cut", "Sm, with Co at 0.30 Å beneath it as cut"]}, "method": {"name": "r²SCAN on a slab", "program": "our DFT code", "known_error": "In our r²SCAN tests on four faces of Fe and Ni, work functions were 0.25 to 1.0 eV too low, and Fe's mean surface energy matched measurement; other magnets' are untested."}, "notes": ["The slab was started in the crystal's magnetic order, and no other was tried at the face.", "The surface stress is rough: in our test on one face of a metal, it went from 0.8 to 1.9 N/m with the mesh and the thickness.", "The moments are sizes, for each element's outermost atoms, however deep those lie. Each is within a sphere whose radius is about 0.4 of its atom's shortest bond, so a change in that bond at the face changes the value by that alone.", "The slab's two sides differ, so its energy and stress are their means, and any pair of numbers is in the order of the terminations.", "The slab is bare and stoichiometric. A learned potential (PET-OMat) chose its cut and starting positions, from which r²SCAN relaxed it, with its middle held. A reconstruction may have been missed, and no other thickness was tried.", "The remaining notes are on the crystal's structure and ground state.", "Sm is calculated as trivalent, with its 4f electrons held in the core, so their moment and levels are left out. Its PAW file is pslibrary's, regenerated with an added f projector that was set by agreement with VASP.", "r²SCAN puts the magnetic metals Cr, Fe and Co too low in energy beside many of their compounds, so one that has been made can seem unstable, most of all where that element is among its competing phases.", "r²SCAN can give a metal moments that are too large, or that the real one lacks, and can choose the wrong order."], "structure": {"cell": {"a": 5.216, "c": 35.231}, "sites": [["Sm", "6c", 0, 0, 0.3526], ["Sm", "6c", 0, 0, 0.4505], ["Co", "3a", 0, 0, 0], ["Co", "9d", 0.5, 0, 0.5], ["Co", "18h", 0.1645, 0.8355, 0.9443], ["Ga", "6c", 0, 0, 0.1119], ["Ga", "6c", 0, 0, 0.2231]], "relaxed_in": "r²SCAN", "starting_structure": "a calculated one from the Materials Project", "slab": {"atoms": 54, "thickness_A": 13.4, "surface_cell": {"a": 5.22, "b": 12.12, "gamma": 102.4}}}, "values": {"mean_surface_energy_J_per_m2": 1.59, "work_function_eV": [3.11, 2.92], "mean_tensile_surface_stress_averaged_over_directions_N_per_m": 1.2, "outer_atoms_move_out_from_slab_middle_A": [{"Co": -0.32}, {"Sm": -0.16}], "moment_within_spheres_of_topmost_atoms_μB": [{"Co": 1.79}, {"Co": 1.84}], "their_moment_within_spheres_in_the_crystal_μB": [{"Co": 1.3}, {"Co": 1.46}]}, "ground_state": {"method": "r²SCAN", "program": "our DFT code", "energy_above_hull_meV_per_atom": 105, "magnetic_order_without_4f_moments": "ferrimagnetic"}, "notes_on_the_results": {"notes": ["The cut breaks 29.1 Sm–Co (2.91 to 3.39 Å), 9.7 Co–Co (2.61 to 2.64 Å), 9.7 Sm–Ga (3.02 Å), 6.5 Co–Ga (2.45 to 2.49 Å), 4.9 Sm–Sm (3.30 to 3.49 Å) and 3.2 Ga–Ga (3.01 Å) bonds per nm², for the two new faces together.", "Another cut of this face gives 1.54 J/m², as the mean of its two sides."]}, "run_times": {"this_property": ["The learned potential PET-OMat, first guess at the structure, which DFT may not use (18 atoms): 7 s on 4 vCPUs (Intel Xeon).", "The learned potential PET-OMat, screening and relaxations of candidate slabs, 4 runs (at most 96 atoms): from 36 s (1 face) to 2.7 min (13 faces) on 16 vCPUs (Intel Xeon), summing to 4.8 min.", "Our DFT code, r²SCAN relaxation in a fixed cell, 5 runs (spin-polarised, cell with vacuum): from 70 s (18 atoms, 49 k-points, 4 steps) to 17 min (54 atoms, 21 k-points, 6 steps) on 16 vCPUs, summing to 43 min.", "Our DFT code, r²SCAN single point, 9 runs (spin-polarised): from 56 s (18 atoms, 121 k-points, cell with vacuum) to 16 min (36 atoms, 396 k-points) on 16 vCPUs, summing to 71 min.", "Together these used 32 vCPU-hours.", "These runs were for 5 cuts of its faces together."]}}